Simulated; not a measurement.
{"reaction": "Hf(NMe2)3(OPh) → Hf(NMe2)3 + OPh", "what": "Loss of OPh from tris(dimethylamido)(phenoxo)hafnium as a radical, in the gas", "ligands": {"NMe2": "dimethylamido", "OPh": "phenoxo"}, "about": "Each species is calculated as one uncharged molecule in vacuum, in its lowest form found, whatever its form in a real solid, liquid or vapour. Molecules are chosen to fill series, and some have never been made.", "series": ["Loss of OPh from M(NMe2)3(OPh) as a radical, in the gas", "Loss of X from Hf(NMe2)3X as a radical, in the gas"], "method": {"program": "The DFT code, in Gaussian basis sets, with all electrons and scalar relativity (X2C).", "structures": "Shapes, conformers and spins were searched with the learned potential OrbMol-v2. The lowest few of each spin were then relaxed in PBE0-D3(BJ), which also gave the harmonic vibrations. That used x2c-TZVPPall on C and H, and the energies' basis on other atoms.", "energies": "Single points on those structures, each with a search for lower electronic states, in x2c-TZVPPall (quadruple zeta from K on) with added diffuse functions, and with no counterpoise correction. Open shells are unrestricted, and so is a singlet where that lowers it. Each species has the spin that is lowest in ωB97M-V, which is the main method. ωB97M(2) is a double hybrid. Its second-order term can fail badly for a partly filled d shell, above all in the first row.", "CCSD(T)": "On restricted Hartree–Fock orbitals, in x2c-TZVPPall, plus MP2's change on going to x2c-QZVPPall with added diffuse functions. Hf to Hg instead have cc-pwCVTZ-PP and cc-pwCVQZ-PP, with core potentials. The valence is correlated, with any shells just under it, and the rest is frozen. It isn't extrapolated to a complete basis.", "thermal_terms": "An ideal gas at 1 bar, of rigid rotors with PBE0-D3(BJ)'s unscaled harmonic vibrations. The entropy of modes under about 100 cm⁻¹ is damped by Grimme's formula. Only one conformer counts, so entropies and free energies of floppy molecules are rough. All the methods share these terms, and the spin–orbit shift.", "charges_and_bond_orders": "Intrinsic charges and spin populations come from the DFT code's own form of intrinsic atomic orbitals, and bond orders are Wiberg–Mayer indices in similar orbitals.", "spin_orbit_coupling": "Its shift is that of self-consistent two-component PBE0, in a triple-zeta basis with spin–orbit core potentials on heavy atoms. A light degenerate radical has its first-order lowering instead, and a free F, Cl or Br atom has its hydride's shift plus that lowering (an atom's from the DFT code's built-in PBE atom)."}, "check_against_measurements": "This reaction counts as unchecked, as the check had too few cases like it. On 30 measured transition metals' bond enthalpies (nearly all to F, Cl or methyl, and none of them to Zr or Hf), ωB97M-V is off by a mean of 18 kJ/mol (4.8%), and passes the marks that were set beforehand.", "check_of_the_search": "Of 139 random reactions that were searched again, with 2.5 times the effort and other random starts, 0 of 263 species and 2 of 32 saddles came out over 4 kJ/mol lower. The largest fall in a barrier was 41 kJ/mol (13%). The reaction enthalpies moved by a mean of 0.1 kJ/mol (0.04%). That leaves out 1 whose repeat hadn't ended.", "products_less_reactants": {"enthalpy_at_298_K_kJ_per_mol": {"ωB97M-V": 450.1, "PBE0-D3(BJ)": 430.7, "r²SCAN-D4": 424.5, "ωB97M(2)": 452.8, "CCSD(T)": 453.8}, "agreement": "The 5 values agree on its sign. They span 29 kJ/mol, or 7% of ωB97M-V's.", "its_parts_kJ_per_mol": {"ωB97M-V electronic energy": 458.6, "spin–orbit shift": -0.1, "PBE0-D3(BJ) zero-point energy": -7.1, "heating to 298 K": -1.4}, "PBE0-D3(BJ)_entropy_at_298_K_J_per_mol_K": 170, "ωB97M-V_Gibbs_energy_at_1_bar_kJ_per_mol": {"298 K": 399, "500 K": 361, "700 K": 323}, "D3(BJ)_dispersion's_part_of_PBE0's_value_kJ_per_mol": 17.6}, "the_broken_bond_in_PBE0-D3(BJ)": {"ligand": "OPh", "distances_Å": {"Hf–O": 1.966}, "bond_order": 0.82, "relaxed_force_constant_N_per_m": 294, "ligand's_intrinsic_charge_e": -0.47, "ligand's_Bader_charge_e": -0.72, "electronic_energy_to_part_the_unrelaxed_fragments_kJ_per_mol": 472, "their_relaxation_afterwards_kJ_per_mol": {"the rest": -14, "the ligand": -20}}, "ceilings_on_the_rate": {"method": "A rough ceiling, as no path was searched: the equilibrium constant, times the rate at which the two products would rejoin if every collision of hard spheres 5 Å across did so, and at most kT/h. A barrier to rejoining, a change of spin or the need to line up makes the real rate lower, perhaps by powers of ten. It's the forward rate alone, in the high-pressure limit, so a small molecule at a reactor's pressure can be far slower, and a surface far faster. The rates aren't checked against measurements, and an error of 10 kJ/mol changes one 8-fold at 300 °C. The methods share their entropies, whose error can be tenfold too, and isn't in the spread.", "200 °C": {"log10_of_the_rate_per_s": {"ωB97M-V": -30.8, "PBE0-D3(BJ)": -28.6, "r²SCAN-D4": -28.0, "ωB97M(2)": -31.1, "CCSD(T)": -31.2}, "spread_across_methods_in_powers_of_ten": 3.2, "in_ωB97M-V": {"set_by": "the products' parting", "ΔH_kJ_per_mol": 448, "log10_of_the_prefactor_of_exp(−ΔH/RT)_per_s": 18.7}}, "300 °C": {"log10_of_the_rate_per_s": {"ωB97M-V": -22.0, "PBE0-D3(BJ)": -20.3, "r²SCAN-D4": -19.7, "ωB97M(2)": -22.3, "CCSD(T)": -22.4}, "spread_across_methods_in_powers_of_ten": 2.7, "in_ωB97M-V": {"set_by": "the products' parting", "ΔH_kJ_per_mol": 447, "log10_of_the_prefactor_of_exp(−ΔH/RT)_per_s": 18.7}}, "400 °C": {"log10_of_the_rate_per_s": {"ωB97M-V": -15.9, "PBE0-D3(BJ)": -14.4, "r²SCAN-D4": -13.9, "ωB97M(2)": -16.1, "CCSD(T)": -16.2}, "spread_across_methods_in_powers_of_ten": 2.3, "in_ωB97M-V": {"set_by": "the products' parting", "ΔH_kJ_per_mol": 445, "log10_of_the_prefactor_of_exp(−ΔH/RT)_per_s": 18.7}}}, "species": [{"species": "Hf(NMe2)3(OPh)", "name": "tris(dimethylamido)(phenoxo)hafnium", "formula": "C12H23HfN3O", "spin": "singlet", "starts_relaxed": {"by the learned potential": 40, "by DFT, until clearly higher": 2}, "in_PBE0-D3(BJ)": {"bonds_to_the_centre": [{"ligand": "NMe2", "count": 3, "distances_Å": {"Hf–N": 2.021}, "bond_order": 0.99, "relaxed_force_constant_N_per_m": 318, "ligand's_intrinsic_charge_e": -0.31}, {"ligand": "OPh", "count": 1, "distances_Å": {"Hf–O": 1.966}, "bond_order": 0.82, "relaxed_force_constant_N_per_m": 294, "ligand's_intrinsic_charge_e": -0.47}], "angles_degrees": {"N–Hf–N": [107, 108, 109], "N–Hf–O": [111]}, "centre's_charge_e": {"intrinsic": 1.42, "Bader": 2.49}, "dipole_moment_D": 1.71, "highest_filled_level_eV": -6.07, "orbital_gap_eV": 5.73, "zero_point_energy_kJ_per_mol": 887.9, "entropy_at_298_K_J_per_mol_K": 672, "strongest_harmonic_infrared_bands_[cm⁻¹,km/mol]": [[987, 353], [1338, 520], [1538, 312], [2970, 596], [3007, 252]], "atoms_Å": "Hf 0.000 0.000 0.000; C 2.078 -0.558 2.025; N 0.658 -0.675 1.787; C -0.051 -1.201 2.924; H 2.593 -0.140 1.151; H 2.300 0.105 2.874; H 2.539 -1.533 2.236; H 0.299 -2.210 3.187; H -1.120 -1.263 2.712; H 0.083 -0.571 3.814; C -2.634 1.179 0.753; N -2.024 0.080 0.041; C -2.997 -0.768 -0.595; H -1.874 1.822 1.212; H -3.290 0.826 1.561; H -3.238 1.815 0.090; H -3.618 -0.211 -1.312; H -2.504 -1.578 -1.137; H -3.679 -1.222 0.137; C 0.266 -1.013 -2.756; N 0.551 -1.365 -1.384; C 1.221 -2.633 -1.267; H -0.403 -1.742 -3.235; H 1.179 -0.951 -3.365; H -0.227 -0.035 -2.819; H 1.426 -2.860 -0.219; H 0.612 -3.452 -1.676; H 2.178 -2.641 -1.810; C 1.493 3.978 -0.803; C 2.382 4.849 -1.410; C 3.410 4.370 -2.210; C 3.538 3.002 -2.400; C 2.654 2.121 -1.798; C 1.622 2.603 -0.992; O 0.766 1.764 -0.406; H 0.689 4.344 -0.177; H 2.271 5.916 -1.253; H 4.102 5.056 -2.682; H 4.335 2.613 -3.022; H 2.748 1.050 -1.943"}}, {"species": "Hf(NMe2)3", "name": "tris(dimethylamido)hafnium", "formula": "C6H18HfN3", "spin": "doublet", "⟨S²⟩_in_ωB97M-V": 0.752, "starts_relaxed": {"by the learned potential": 32, "by DFT, until clearly higher": 1}, "in_PBE0-D3(BJ)": {"bonds_to_the_centre": [{"ligand": "NMe2", "count": 3, "distances_Å": {"Hf–N": 2.024}, "bond_order": 1.01, "relaxed_force_constant_N_per_m": 302, "ligand's_intrinsic_charge_e": -0.33}], "angles_degrees": {"N–Hf–N": [120]}, "centre's_charge_e": {"intrinsic": 0.98, "Bader": 1.86}, "centre's_intrinsic_spin_population": 1.04, "dipole_moment_D": 0.32, "highest_filled_level_eV": -4.0, "orbital_gap_eV": 3.04, "zero_point_energy_kJ_per_mol": 639.5, "entropy_at_298_K_J_per_mol_K": 534, "strongest_harmonic_infrared_bands_[cm⁻¹,km/mol]": [[984, 354], [1293, 151], [2971, 678], [3010, 225], [3069, 131]], "atoms_Å": "Hf 0.000 0.000 0.000; C 2.575 1.302 -0.858; N 1.780 0.101 -0.957; C 2.414 -0.897 -1.779; H 2.723 1.781 -1.837; H 3.569 1.097 -0.437; H 2.100 2.036 -0.198; H 3.382 -1.215 -1.366; H 2.600 -0.523 -2.796; H 1.783 -1.784 -1.875; C -2.120 1.656 1.350; N -0.992 1.705 0.450; C -0.739 3.041 -0.024; H -1.969 2.306 2.224; H -3.052 1.972 0.860; H -2.275 0.643 1.735; H 0.094 3.054 -0.732; H -1.612 3.456 -0.546; H -0.493 3.728 0.798; C -0.179 -3.003 0.102; N -0.945 -1.782 0.170; C -2.350 -2.036 0.350; H 0.892 -2.793 0.006; H -0.301 -3.609 1.011; H -0.474 -3.627 -0.754; H -2.553 -2.567 1.292; H -2.920 -1.104 0.363; H -2.756 -2.652 -0.465"}}, {"species": "OPh", "name": "phenoxyl radical", "formula": "C6H5O", "smiles": "[O]c1ccccc1", "spin": "doublet", "⟨S²⟩_in_ωB97M-V": 0.799}], "run_times": ["search over shapes, conformers and spins, with the learned potential OrbMol-v2, 3 runs (12 to 40 atoms): 22 to 456 s each on 4 vCPUs (AMD EPYC).", "PBE0-D3(BJ) relaxations and vibrations, in the DFT code, 2 runs (28 to 40 atoms): 367 to 963 s each on 16 vCPUs (AMD EPYC).", "single points in four functionals, with PBE0's charges and bond orders, in the DFT code, 2 runs (28 to 40 atoms): 234 to 524 s each on 16 vCPUs (AMD EPYC).", "PBE0-D3(BJ) relaxations and vibrations, in the DFT code (12 atoms): 124 s on 4 vCPUs (AMD EPYC).", "single points in four functionals, with PBE0's charges and bond orders, in the DFT code (12 atoms): 112 s on 4 vCPUs (AMD EPYC).", "PBE0 single points without and with spin–orbit coupling, in the DFT code (40 atoms): 51 s on 16 vCPUs (AMD EPYC).", "CCSD(T) in a triple-zeta basis, and MP2 in a quadruple-zeta one, in the DFT code (40 atoms): 189 s on one H200.", "PBE0 single points without and with spin–orbit coupling, in the DFT code (28 atoms): 122 s on 8 vCPUs (AMD EPYC).", "CCSD(T) in a triple-zeta basis, and MP2 in a quadruple-zeta one, in the DFT code (28 atoms): 174 s on one H100.", "PBE0 single points without and with spin–orbit coupling, in the DFT code (12 atoms): 41 s on 4 vCPUs (AMD EPYC).", "CCSD(T) in a triple-zeta basis, and MP2 in a quadruple-zeta one, in the DFT code (12 atoms): 214 s on 16 vCPUs (AMD EPYC).", "PBE0-D3(BJ) single points of the two unrelaxed fragments, in the DFT code (28 atoms): 36 s on 16 vCPUs (AMD EPYC)."]}